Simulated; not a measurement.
{"formula": "Na3PaF7", "space_group": "Cm", "property": "band gap", "method": {"name": "HSE06, without phonons or spin–orbit coupling", "program": "dft", "known_error": "We have no test on such magnets, and in our tests on four magnetic dioxides of actinides HSE06 missed the measured gap by 0.3 eV on average."}, "notes": ["The least direct gap is taken within one spin.", "Spin–orbit coupling, which is left out, splits a partly filled f shell, and may change this gap markedly.", "Coordinates of k are in the reciprocal axes of the conventional cell.", "The remaining notes are on the crystal's structure and ground state.", "Few compounds of Pa have been made, so a missing competing phase is likelier than usual.", "A partly filled 5f shell has several states in r²SCAN, and a calculation can end in one that is up to 0.1 eV per atom above the lowest, with another gap and another ranking of the magnetic orders.", "r²SCAN puts the filled 5f levels of protactinium too high and the empty ones too low, so the real gap may be much wider than r²SCAN's, as it was by 1.5 to 2 eV in our tests of three dioxides.", "r²SCAN can choose the wrong magnetic order, or give one to a crystal that really has none."], "caution": "The crystal's structure or ground state is in some doubt; see the notes after the results.", "structure": {"cell": {"a": 7.798, "b": 7.989, "c": 6.58, "beta": 125.06}, "sites": [["Na", "2a", 0, 0, 0], ["Na", "4b", 0.025, 0.2707, 0.5835], ["Pa", "2a", 0.4822, 0, 0.0488], ["F", "2a", 0.1233, 0, 0.7599], ["F", "2a", 0.3583, 0, 0.2868], ["F", "2a", 0.6652, 0, 0.8818], ["F", "4b", 0.1759, 0.3055, 0.3279], ["F", "4b", 0.39, 0.241, 0.8287]], "relaxed_in": "r²SCAN", "starting_structure": "a calculated one from the Alexandria database"}, "values": {"band_gap_eV": 2.97, "gap_type": "between opposite spins", "valence_top_at": "zone-boundary point k = (0, 1, 0)", "conduction_bottom_at": "Γ", "least_direct_gap_eV": 3.12, "least_direct_gap_at": "Γ", "band_gap_with_spin_orbit_eV": null, "sizes_of_the_largest_moments_within_atomic_spheres_μB": {"Pa": 0.78}}, "ground_state": {"method": "r²SCAN", "program": "dft", "energy_above_hull_meV_per_atom": 40, "band_gap_eV": 1.39, "band_gap_with_spin_orbit_eV": 1.21, "magnetic_order": "ferromagnetic", "kind_of_order_is_decided_in_this_method": false}, "notes_on_the_results": {"notes": ["The valence top is in the majority spin, and the conduction bottom in the other.", "HSE06 with spin–orbit coupling isn't set up here for magnets. The change that the coupling makes in r²SCAN would leave a gap of 2.78 eV, but what it does to this partly filled shell there needn't hold in HSE06.", "The remaining notes are on the crystal's structure and ground state.", "The ground state's moments on protactinium are the spins alone, without the orbital moments that spin–orbit coupling brings. The real moments on protactinium, and their order, may be quite different, or they may vanish.", "The magnetic order is undecided, since the lowest states are too close to rank with confidence."]}, "run_times": {"this_property": ["HSE06 single point with band energies, 2 runs (11 atoms, 45 k-points, bands at 7 k-points, spin-polarised): 2.6 to 3.1 min each on 16 vCPUs (Intel Xeon).", "PBEsol+U single point, 2 runs (11 atoms, 16 k-points, spin-polarised): 9 to 13 s each on 4 vCPUs (Intel Xeon).", "PBEsol+U search for the lowest filling of the orbitals (11 atoms, 16 k-points, spin-polarised, light settings): 24 s on 4 vCPUs (Intel Xeon).", "Together these used 95 vCPU-minutes."]}}